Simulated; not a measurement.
{"formula": "Mg3Hf2Zr2", "space_group": "Cmmm", "property": "relaxed structure and formation energy", "method": {"name": "r²SCAN", "program": "dft", "known_error": "On alloys and other crystals with few anions or none in our tests, it missed measured formation enthalpies by 0.05 eV per atom and volumes by 1.5% on average. Its competing phases and elements may have used any of our builds. Put on one zero, their energies agreed within 0.13 meV per atom in nine of ten, but about one magnetic run in fifty ended in another state."}, "notes": ["A learned potential took the relaxation's first steps, and DFT finished it. No distortion of lower symmetry was looked for, except any that an order of spins or orbitals brings, so the crystal may be unstable against one.", "The values with spin–orbit coupling rest on a further run, with no atom moved. All the others leave it out.", "The hull is built from a list of measured and predicted phases of these elements, in the same method. Most of those were relaxed by a learned potential and then loosely by DFT, which in a few left the potential's cell as it was.", "In our tests the cohesive energies of 22 transition metals missed by 0.4 eV per atom on average, and a compound carries its elements' errors in proportion.", "The states at the Fermi level are averaged over about 0.1 eV.", "A label such as Mg1 counts that element's sites, in the structure's order.", "The formation energy is relative to hcp Mg, hcp Hf and ω-Zr (lower in r²SCAN than its usual form).", "Our list of phases has no other structure of this formula, so none was compared."], "values": {"formation_energy_eV_per_atom": 0.054, "energy_above_hull_meV_per_atom": 72, "cohesive_energy_eV_per_atom": 4.12, "band_gap_eV": 0.0, "states_at_fermi_level_per_eV_per_atom": 0.4, "unenhanced_sommerfeld_coefficient_mJ_per_K2_per_mol_of_atoms": 0.94, "density_g_per_cm3": 6.29, "volume_Å3_per_atom": 23.1, "magnetic_order": "none", "formation_energy_with_spin_orbit_eV_per_atom": 0.055, "band_gap_with_spin_orbit_eV": 0.0, "states_at_fermi_level_with_spin_orbit_per_eV_per_atom": 0.39, "dimensions_of_bonding": 3, "is_polar": false, "nearest_neighbours_Å": {"Hf–Hf": 3.07, "Mg–Mg": 3.07, "Zr–Zr": 3.07}, "neighbours": {"Mg1": "12 Mg (2 at 3.07, 2 at 3.08 and 8 at 3.22 Å) [cuboctahedron]", "Mg2": "8 Mg (2 at 3.07, 2 at 3.08 and 4 at 3.22 Å) and 4 Zr at 3.34 Å [cuboctahedron]", "Hf": "6 Hf (2 at 3.07, 2 at 3.08 and 2 at 3.29 Å) and 4 Zr at 3.08 Å", "Zr": "4 Zr (2 at 3.07 and 2 at 3.08 Å), 4 Hf at 3.08 Å and 4 Mg at 3.34 Å [cuboctahedron]"}, "lowest_mixture_of_other_formulas": [{"formula": "Mg2HfZr2", "space_group": "I4/mmm", "share_of_atoms": 0.714, "formation_energy_eV_per_atom": -0.023, "structure_is_from": "Alexandria"}, {"formula": "MgHf", "space_group": "P4/nmm", "share_of_atoms": 0.286, "formation_energy_eV_per_atom": -0.007, "structure_is_from": "Alexandria"}], "energy_above_that_mixture_meV_per_atom": 72}, "structure": {"cell": {"a": 3.084, "b": 34.181, "c": 3.068}, "sites": [["Mg", "2a", 0, 0, 0], ["Mg", "4j", 0, 0.4305, 0.5], ["Hf", "4j", 0, 0.2926, 0.5], ["Zr", "4i", 0, 0.1436, 0]], "relaxed_in": "r²SCAN", "before_relaxation": {"source": "a calculated one from the Alexandria database", "space_group": "Cmmm", "cell": {"a": 3.102, "b": 33.941, "c": 3.082}, "sites": [["Mg", "2a", 0, 0, 0], ["Mg", "4j", 0, 0.4303, 0.5], ["Hf", "4j", 0, 0.2925, 0.5], ["Zr", "4i", 0, 0.1434, 0]]}}, "notes_on_the_results": {"notes": ["No lower state came from starting with parallel or opposed spins."]}, "run_times": {"relaxation_and_ground_state": ["The learned potential PET-MAD, first guess at the structure, which DFT may not use (7 atoms): 13 s on 4 vCPUs (AMD EPYC).", "r²SCAN single point, 11 runs: from 10 s (7 atoms, 240 k-points, light settings) to 35 s (14 atoms, 90 k-points, spin-polarised, light settings) on 4 vCPUs (AMD EPYC), summing to 3.5 min.", "r²SCAN single point, 4 runs (14 atoms, spin-polarised, light settings): from 19 s (120 k-points) to 22 s (162 k-points) on 16 vCPUs, summing to 83 s.", "r²SCAN relaxation (7 atoms, 240 k-points, 7 steps): 18 s on 16 vCPUs (AMD EPYC).", "r²SCAN single point with band energies (7 atoms, 308 k-points, bands at 263 k-points): 17 s on 16 vCPUs (Intel Xeon).", "r²SCAN single point with density of states (7 atoms, 150 k-points, 1,200-point k-mesh for the density of states): 11 s on 16 vCPUs (AMD EPYC).", "r²SCAN+SOC single point with density of states (7 atoms, 150 k-points, 1,200-point k-mesh for the density of states): 31 s on 16 vCPUs (AMD EPYC).", "Together these used 58 vCPU-minutes."]}}